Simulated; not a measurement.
{"material": "amorphous Si₀.₇Nb₀.₃O₂.₁₅ on monolayer MoS₂", "family": "amorphous insulators on monolayer channels", "design": {"channel": "MoS2", "host": "Si", "guest": "Nb", "share": 0.3, "nitrogen": 0}, "what": "one periodic stack of amorphous Si₀.₇Nb₀.₃O₂.₁₅ and monolayer MoS₂, with two interfaces", "formula": "Mo12Nb12H8O90S24Si28", "method": "A stack is periodic, with one perfect trigonal prismatic sheet of 12 formula units between the two faces of a film of the insulator. The film was melted and quenched alone by the learned potential PET-MAD, with every mass set to 25 u, and four hydrogens on each face, which extra anions balance (two H₂O in an oxide). Restraints kept it within 21 Å, the anions apart, and each hydrogen on an anion near its face. That potential, with D3's dispersion, laid the sheet on the film and set the stack's height. Then r²SCAN+rVV10 relaxed its atoms for up to about eight steps at Γ, and r²SCAN at one other k-point lined up the sheet and the film's middle by the potentials at their atoms. The insulator's edges are medians over 6 cells of the glass alone, which PET-MAD quenched and r²SCAN relaxed. They are from PBE0 with 1/ε∞ of exact exchange, in one snapshot of PET-MAD's zero-point and 300 K vibrations. The sheet is cut from the 2H crystal, as r²SCAN+rVV10 relaxes that. Its edges are the free sheet's in HSE06, each moved as spin–orbit coupling moves r²SCAN's. The code is our DFT code, but for the crystal, the spin–orbit shifts and the glass's ε∞, which are VASP's.", "check_against_measurements": {"summary": "This method failed its check, against 20 barriers for holes by photoemission on MoS₂ and WS₂ of one or more layers. A change of insulator was 1.31 eV off (root mean square), where 0.5 was allowed and predicting no change gives 1.28. The values were 1.0 eV off, and the worst, one each of TiO₂ and ZnO, 2.5 eV. Three changes of channel on silica were 0.95 eV off, against 0.57. Six conduction edges by internal photoemission were from 0.4 eV too low to 1.4 eV too high. These figures are from before hydrogen was tethered to the anions in the melt. The channel's gap, which the barrier for electrons subtracts, is unchecked, as are the density, the permittivity and the bonds.", "properties": {}}, "caveats": ["The barriers rest on the dipoles of the film's faces, which the potential and the assumed amount of hydrogen set, and the standard errors leave that out. The potential feels no long-range field, and nothing keeps a film unpolarised. So a stack's barriers are for the film's middle, between faces whose own can differ by 2 eV. An insulator that is grown on a sheet may meet it quite differently, and its screening of the sheet's gap isn't included.", "A stack has a gap if r²SCAN gives it over 0.3 eV at its one k-point. The others are averaged in, and the mean is unsound if they are the majority.", "By our own rule, a cell is partly crystallised if its cations' strongest Bragg peak is over half a perfect crystal's. Glassy ones have 0.15 to 0.4 of it, and some lie between.", "The hybrid's gaps of these glasses can miss those of real films by about 2 eV either way. Silica's is 9.9 eV against a measured 8.9 (Afanas'ev and Stesmans, 2000).", "The quick quench leaves defects in some films, such as molecules of water, or silicon with under four anions."], "against_photoemission": "This very pair wasn't compared. In the check's SiO₂ on monolayer MoS₂, the insulator's conduction edge over the channel's valence edge is 1.41 eV above one group's measured value. In the check's SiO₂ on multilayer MoS₂, the insulator's conduction edge over the channel's valence edge is 0.97 eV above one group's measured value. This design may miss by another amount.", "this_stack": {"electron_barrier_ev": 1.167, "hole_barrier_ev": 4.303, "r2scan_gap_at_one_k_point_ev": 1.132}, "mean_of_all_stacks": {"electron_barrier_ev": 1.332, "hole_barrier_ev": 4.138, "percent_with_a_gap": 87.5}, "partly_crystallised": false, "strongest_bragg_peak_of_the_cations": 0.204, "closest_pair_across_without_hydrogen": {"atoms": "S–O", "angstrom": 3.01}, "hydrogens_on_no_anion": 0, "oxygens_with_two_or_more_hydrogens": 1, "silicons_with_under_four_anions": 0, "quench_ps": 13.8, "structure_from_learned_potential": {"lattice_angstrom": [[11.0, 0.0, 0.0], [-5.5, 9.526, 0.0], [0.0, 0.0, 28.547]], "sites_fractional": [["Mo", 0.1725, 0.6653, 0.0459], ["S", 0.8379, 0.3303, 0.992], ["S", 0.838, 0.3313, 0.1006], ["Mo", 0.3389, 0.9986, 0.0458], ["S", 0.005, 0.6664, 0.9922], ["S", 0.0053, 0.6641, 0.0999], ["Mo", 0.1726, 0.1647, 0.0461], ["S", 0.838, 0.8316, 0.9917], ["S", 0.8378, 0.832, 0.1004], ["Mo", 0.3392, 0.4973, 0.0468], ["S", 0.0053, 0.1649, 0.9917], ["S", 0.0051, 0.1645, 0.1005], ["Mo", 0.505, 0.8315, 0.0459], ["S", 0.1731, 0.4976, 0.9926], ["S", 0.1716, 0.4984, 0.1006], ["Mo", 0.5054, 0.3307, 0.0464], ["S", 0.172, 0.9983, 0.9915], ["S", 0.1732, 0.9993, 0.1003], ["Mo", 0.6715, 0.6646, 0.0461], ["S", 0.34, 0.3316, 0.9922], ["S", 0.3389, 0.3305, 0.101], ["Mo", 0.8376, 0.9981, 0.046], ["S", 0.504, 0.6632, 0.9921], ["S", 0.5057, 0.6656, 0.1008], ["Mo", 0.6709, 0.1642, 0.0463], ["S", 0.3386, 0.8317, 0.9913], ["S", 0.3384, 0.8323, 0.1003], ["Mo", 0.838, 0.4974, 0.046], ["S", 0.5054, 0.165, 0.9917], ["S", 0.5046, 0.1643, 0.1007], ["Mo", 0.0054, 0.8325, 0.0463], ["S", 0.6715, 0.4977, 0.9917], ["S", 0.6721, 0.4984, 0.1005], ["Mo", 0.0046, 0.3307, 0.0463], ["S", 0.6712, 0.9986, 0.9915], ["S", 0.6713, 0.9983, 0.1006], ["O", 0.1386, 0.1796, 0.6551], ["O", 0.59, 0.8179, 0.7053], ["Si", 0.4196, 0.9647, 0.7835], ["O", 0.9055, 0.0129, 0.5317], ["Nb", 0.9324, 0.7603, 0.5848], ["O", 0.677, 0.8715, 0.5793], ["O", 0.5243, 0.9626, 0.6478], ["O", 0.1921, 0.385, 0.8053], ["O", 0.5324, 0.3568, 0.7685], ["O", 0.4227, 0.1908, 0.5236], ["O", 0.2813, 0.5137, 0.4239], ["O", 0.4753, 0.8412, 0.3258], ["O", 0.7596, 0.6844, 0.5564], ["O", 0.5544, 0.4216, 0.6786], ["Si", 0.6364, 0.3595, 0.6496], ["Si", 0.5986, 0.9664, 0.6979], ["O", 0.7947, 0.7576, 0.3826], ["O", 0.4345, 0.1054, 0.8061], ["O", 0.8995, 0.3476, 0.7572], ["O", 0.1398, 0.78, 0.8768], ["O", 0.8436, 0.2792, 0.3649], ["O", 0.1568, 0.5786, 0.4921], ["O", 0.2245, 0.4556, 0.5607], ["O", 0.3362, 0.2659, 0.8347], ["O", 0.6449, 0.4445, 0.3259], ["O", 0.2078, 0.3425, 0.8953], ["O", 0.7217, 0.0088, 0.3706], ["O", 0.5368, 0.7245, 0.4073], ["Si", 0.3962, 0.1904, 0.5799], ["O", 0.8507, 0.1341, 0.2907], ["Nb", 0.7636, 0.6459, 0.321], ["O", 0.0186, 0.8019, 0.7222], ["O", 0.0111, 0.3548, 0.4384], ["Si", 0.9464, 0.8461, 0.4097], ["Si", 0.9328, 0.5153, 0.6309], ["O", 0.4143, 0.6407, 0.5051], ["O", 0.9886, 0.5655, 0.6841], ["Si", 0.3186, 0.204, 0.4859], ["O", 0.0156, 0.5172, 0.9083], ["Si", 0.9144, 0.0298, 0.2861], ["O", 0.8943, 0.0929, 0.6174], ["O", 0.2978, 0.7221, 0.5713], ["Si", 0.1332, 0.63, 0.8721], ["O", 0.0168, 0.8224, 0.1883], ["O", 0.022, 0.853, 0.5262], ["O", 0.3059, 0.0258, 0.5962], ["O", 0.4883, 0.4457, 0.3928], ["Si", 0.5127, 0.3404, 0.3594], ["Si", 0.4334, 0.0948, 0.415], ["O", 0.6386, 0.8877, 0.491], ["O", 0.5532, 0.2444, 0.3929], ["O", 0.9808, 0.7321, 0.4315], ["Nb", 0.458, 0.5387, 0.4438], ["Nb", 0.1517, 0.7454, 0.7112], ["O", 0.2417, 0.8121, 0.6567], ["Si", 0.9676, 0.8461, 0.2386], ["O", 0.7009, 0.2931, 0.6864], ["O", 0.7572, 0.7282, 0.7363], ["O", 0.9328, 0.366, 0.6319], ["O", 0.3659, 0.9915, 0.3686], ["O", 0.1619, 0.6944, 0.278], ["Si", 0.3353, 0.4399, 0.5945], ["O", 0.4896, 0.5643, 0.7386], ["Nb", 0.3816, 0.9035, 0.601], ["Nb", 0.0949, 0.4551, 0.7725], ["O", 0.27, 0.8773, 0.7564], ["O", 0.2073, 0.612, 0.7373], ["Nb", 0.6057, 0.7122, 0.538], ["Si", 0.4754, 0.2645, 0.8163], ["O", 0.8106, 0.885, 0.3125], ["Si", 0.9941, 0.0434, 0.6428], ["Si", 0.4753, 0.4149, 0.7274], ["O", 0.2825, 0.6418, 0.8806], ["O", 0.5886, 0.8153, 0.8978], ["O", 0.1103, 0.6038, 0.4006], ["O", 0.4767, 0.0144, 0.4513], ["O", 0.9214, 0.6271, 0.3469], ["O", 0.3166, 0.126, 0.4371], ["Si", 0.4546, 0.9765, 0.3238], ["O", 0.3658, 0.2239, 0.3322], ["O", 0.6256, 0.6335, 0.4796], ["Nb", 0.6236, 0.0408, 0.4956], ["Si", 0.962, 0.6025, 0.3997], ["O", 0.0785, 0.3341, 0.7095], ["O", 0.7707, 0.4731, 0.6206], ["Si", 0.268, 0.6009, 0.5328], ["Si", 0.8831, 0.7998, 0.6993], ["O", 0.8431, 0.4564, 0.4229], ["Si", 0.205, 0.3217, 0.6843], ["O", 0.4263, 0.87, 0.8246], ["O", 0.0123, 0.6403, 0.5924], ["Nb", 0.868, 0.2852, 0.6936], ["O", 0.7554, 0.1314, 0.5471], ["O", 0.4863, 0.9804, 0.5477], ["O", 0.0787, 0.1163, 0.307], ["O", 0.3076, 0.3113, 0.7223], ["O", 0.6076, 0.1143, 0.3161], ["O", 0.9506, 0.9481, 0.4499], ["Si", 0.7587, 0.1384, 0.3351], ["O", 0.0698, 0.5566, 0.8205], ["O", 0.5992, 0.3287, 0.8556], ["Si", 0.0121, 0.9826, 0.5033], ["Si", 0.6107, 0.7255, 0.7459], ["O", 0.7642, 0.0918, 0.6965], ["O", 0.9214, 0.9607, 0.6906], ["O", 0.4905, 0.5721, 0.5826], ["Nb", 0.1948, 0.0428, 0.3236], ["O", 0.3309, 0.2921, 0.5867], ["O", 0.4391, 0.5375, 0.8489], ["O", 0.1605, 0.126, 0.5044], ["O", 0.5931, 0.6513, 0.3186], ["O", 0.5351, 0.0068, 0.742], ["O", 0.08, 0.9441, 0.3733], ["O", 0.0944, 0.9035, 0.2774], ["O", 0.345, 0.9726, 0.2836], ["O", 0.9317, 0.9734, 0.2345], ["O", 0.2946, 0.4499, 0.6484], ["O", 0.5358, 0.2476, 0.6112], ["O", 0.6027, 0.7779, 0.7972], ["O", 0.3739, 0.368, 0.4787], ["Nb", 0.4772, 0.7348, 0.8516], ["O", 0.8521, 0.7259, 0.6484], ["O", 0.843, 0.6965, 0.2602], ["Si", 0.1422, 0.5139, 0.4394], ["O", 0.0284, 0.9506, 0.6076], ["Si", 0.8081, 0.0317, 0.5695], ["O", 0.7457, 0.1906, 0.4537], ["Si", 0.8549, 0.3142, 0.421], ["Nb", 0.6221, 0.8122, 0.3546], ["Si", 0.2989, 0.3868, 0.8473], ["H", 0.0303, 0.7432, 0.184], ["H", 0.0837, 0.6696, 0.2991], ["H", 0.2746, 0.8744, 0.2748], ["H", 0.2055, 0.6429, 0.2895], ["H", 0.9286, 0.4487, 0.8942], ["H", 0.2274, 0.8585, 0.8666], ["H", 0.6237, 0.4216, 0.8658], ["H", 0.201, 0.4192, 0.909]]}, "structure_after_r2scan": {"lattice_angstrom": [[11.0, 0.0, 0.0], [-5.5, 9.526, 0.0], [0.0, 0.0, 28.547]], "sites_fractional": [["Mo", 0.1739, 0.6557, 0.0458], ["S", 0.8391, 0.3211, 0.9914], ["S", 0.8399, 0.3218, 0.1006], ["Mo", 0.34, 0.9887, 0.0454], ["S", 0.0062, 0.656, 0.9917], ["S", 0.0063, 0.6551, 0.1001], ["Mo", 0.1738, 0.1559, 0.0455], ["S", 0.8398, 0.8225, 0.9908], ["S", 0.8394, 0.8226, 0.1002], ["Mo", 0.3409, 0.4885, 0.0464], ["S", 0.0066, 0.1558, 0.9909], ["S", 0.0069, 0.1554, 0.1003], ["Mo", 0.5068, 0.822, 0.0456], ["S", 0.1753, 0.489, 0.9919], ["S", 0.1736, 0.4888, 0.1007], ["Mo", 0.5068, 0.3218, 0.046], ["S", 0.1732, 0.989, 0.9906], ["S", 0.1744, 0.9901, 0.0999], ["Mo", 0.6734, 0.6556, 0.0456], ["S", 0.3416, 0.3227, 0.9913], ["S", 0.34, 0.3212, 0.1008], ["Mo", 0.8398, 0.9891, 0.0456], ["S", 0.5059, 0.6543, 0.9911], ["S", 0.5077, 0.6562, 0.1006], ["Mo", 0.673, 0.155, 0.0461], ["S", 0.3402, 0.8218, 0.9907], ["S", 0.3404, 0.8226, 0.1003], ["Mo", 0.8395, 0.4882, 0.0459], ["S", 0.5071, 0.1556, 0.991], ["S", 0.5059, 0.1545, 0.1006], ["Mo", 0.0066, 0.8231, 0.0458], ["S", 0.6731, 0.4883, 0.991], ["S", 0.6733, 0.4891, 0.1005], ["Mo", 0.0068, 0.3221, 0.0459], ["S", 0.6732, 0.9893, 0.9911], ["S", 0.6732, 0.9882, 0.1005], ["O", 0.1424, 0.1803, 0.6554], ["O", 0.5895, 0.8223, 0.7043], ["Si", 0.4212, 0.9723, 0.7822], ["O", 0.9026, 0.0095, 0.5315], ["Nb", 0.9325, 0.7598, 0.5848], ["O", 0.6766, 0.8747, 0.5804], ["O", 0.5239, 0.9678, 0.6475], ["O", 0.1885, 0.3905, 0.8052], ["O", 0.5361, 0.3668, 0.7683], ["O", 0.4233, 0.1948, 0.5235], ["O", 0.2822, 0.517, 0.4246], ["O", 0.4786, 0.8452, 0.3264], ["O", 0.7587, 0.6874, 0.5568], ["O", 0.555, 0.4272, 0.678], ["Si", 0.6374, 0.365, 0.6493], ["Si", 0.6005, 0.9719, 0.6975], ["O", 0.795, 0.7579, 0.3832], ["O", 0.4337, 0.1131, 0.8035], ["O", 0.897, 0.3509, 0.7565], ["O", 0.1089, 0.7614, 0.8821], ["O", 0.846, 0.2814, 0.366], ["O", 0.1588, 0.5854, 0.4923], ["O", 0.2241, 0.4597, 0.5606], ["O", 0.3349, 0.272, 0.8328], ["O", 0.6463, 0.4476, 0.326], ["O", 0.2034, 0.3383, 0.8945], ["O", 0.7243, 0.0107, 0.3714], ["O", 0.5374, 0.727, 0.408], ["Si", 0.3971, 0.1954, 0.5797], ["O", 0.8525, 0.1354, 0.2915], ["Nb", 0.7653, 0.6488, 0.3212], ["O", 0.0134, 0.7942, 0.7239], ["O", 0.0121, 0.3594, 0.4398], ["Si", 0.9483, 0.8489, 0.4093], ["Si", 0.9338, 0.5158, 0.63], ["O", 0.4155, 0.6451, 0.5052], ["O", 0.9879, 0.5624, 0.6834], ["Si", 0.3176, 0.2065, 0.486], ["O", 0.0207, 0.4937, 0.9057], ["Si", 0.9166, 0.0314, 0.2866], ["O", 0.8995, 0.095, 0.6171], ["O", 0.3007, 0.7273, 0.5715], ["Si", 0.1259, 0.6256, 0.8726], ["O", 0.0239, 0.8252, 0.1891], ["O", 0.0212, 0.8525, 0.5258], ["O", 0.306, 0.0312, 0.5964], ["O", 0.4906, 0.4501, 0.393], ["Si", 0.5138, 0.3436, 0.3597], ["Si", 0.4336, 0.0975, 0.4153], ["O", 0.6374, 0.8903, 0.4921], ["O", 0.5538, 0.2479, 0.3936], ["O", 0.9833, 0.7359, 0.4316], ["Nb", 0.4594, 0.5424, 0.4442], ["Nb", 0.1525, 0.7469, 0.7109], ["O", 0.2375, 0.8144, 0.6552], ["Si", 0.9698, 0.8477, 0.238], ["O", 0.7009, 0.2968, 0.6856], ["O", 0.7535, 0.7285, 0.735], ["O", 0.9305, 0.3651, 0.6303], ["O", 0.3683, 0.9944, 0.3688], ["O", 0.1733, 0.6975, 0.2854], ["Si", 0.3341, 0.4436, 0.5947], ["O", 0.4859, 0.5687, 0.737], ["Nb", 0.3804, 0.9081, 0.6017], ["Nb", 0.0915, 0.4597, 0.7728], ["O", 0.2728, 0.8839, 0.7538], ["O", 0.2078, 0.6151, 0.7363], ["Nb", 0.6057, 0.7163, 0.5387], ["Si", 0.4751, 0.2715, 0.8156], ["O", 0.8151, 0.8879, 0.314], ["Si", 0.998, 0.0441, 0.6428], ["Si", 0.4758, 0.4205, 0.7271], ["O", 0.2804, 0.6505, 0.8786], ["O", 0.585, 0.8193, 0.8967], ["O", 0.1113, 0.6065, 0.4008], ["O", 0.4769, 0.0176, 0.4518], ["O", 0.9236, 0.6314, 0.3472], ["O", 0.316, 0.1285, 0.4372], ["Si", 0.4575, 0.9804, 0.3242], ["O", 0.368, 0.2276, 0.3322], ["O", 0.6259, 0.6361, 0.4804], ["Nb", 0.6233, 0.0442, 0.4967], ["Si", 0.9636, 0.6058, 0.4], ["O", 0.0766, 0.3349, 0.709], ["O", 0.7721, 0.4777, 0.6199], ["Si", 0.2694, 0.6058, 0.533], ["Si", 0.8831, 0.7993, 0.6997], ["O", 0.8443, 0.4601, 0.4233], ["Si", 0.204, 0.3228, 0.6846], ["O", 0.4277, 0.8772, 0.8227], ["O", 0.0142, 0.6405, 0.5915], ["Nb", 0.8686, 0.2896, 0.693], ["O", 0.7582, 0.1339, 0.5476], ["O", 0.4878, 0.9882, 0.5486], ["O", 0.0815, 0.1198, 0.3072], ["O", 0.3083, 0.3141, 0.7222], ["O", 0.6108, 0.1183, 0.3173], ["O", 0.9531, 0.9517, 0.4495], ["Si", 0.7615, 0.1406, 0.3361], ["O", 0.0681, 0.5659, 0.8187], ["O", 0.5958, 0.3309, 0.8557], ["Si", 0.0121, 0.9829, 0.5033], ["Si", 0.6086, 0.729, 0.7452], ["O", 0.7664, 0.0952, 0.695], ["O", 0.9261, 0.9614, 0.6906], ["O", 0.4893, 0.5768, 0.5833], ["Nb", 0.1967, 0.0459, 0.3231], ["O", 0.331, 0.2966, 0.5861], ["O", 0.4353, 0.5416, 0.8482], ["O", 0.16, 0.1272, 0.5052], ["O", 0.5951, 0.6557, 0.3188], ["O", 0.5381, 0.0153, 0.7409], ["O", 0.0809, 0.9451, 0.3726], ["O", 0.0984, 0.9083, 0.2767], ["O", 0.3501, 0.9786, 0.2836], ["O", 0.932, 0.9742, 0.2352], ["O", 0.2915, 0.4514, 0.6483], ["O", 0.5372, 0.2535, 0.6105], ["O", 0.6017, 0.7817, 0.7962], ["O", 0.3726, 0.3705, 0.4788], ["Nb", 0.4744, 0.7395, 0.8507], ["O", 0.8559, 0.7276, 0.6482], ["O", 0.8442, 0.6995, 0.2606], ["Si", 0.1436, 0.5182, 0.44], ["O", 0.0302, 0.9507, 0.6071], ["Si", 0.8098, 0.0335, 0.5698], ["O", 0.746, 0.1942, 0.4545], ["Si", 0.8557, 0.3175, 0.422], ["Nb", 0.6231, 0.8143, 0.355], ["Si", 0.2957, 0.3906, 0.8471], ["H", 0.9935, 0.7377, 0.1727], ["H", 0.0886, 0.668, 0.3037], ["H", 0.2813, 0.8817, 0.2738], ["H", 0.2152, 0.6459, 0.2982], ["H", 0.9213, 0.4485, 0.9002], ["H", 0.1859, 0.8512, 0.873], ["H", 0.6136, 0.4167, 0.8706], ["H", 0.169, 0.3971, 0.907]]}, "definitions": "The barrier for holes is the channel's valence edge less the insulator's, and that for electrons is the insulator's conduction edge less the channel's. By our own rule, the glass's valence edge passes over one filled level for every 20 anions, which in oxides usually puts it 0.2 to 0.7 eV under the highest, and with nitrogen can put it further. Its conduction edge passes over up to as many empty levels that are spread over fewer than ten atoms.", "run_times": ["r²SCAN and HSE06 on the channel in our DFT code, 2 runs (3 to 12 atoms): 8 to 30 s each on 16 vCPUs (AMD EPYC, Intel Xeon).", "melt, quench and vibrations of the glass with PET-MAD, 6 runs (107 atoms): 1,964 to 2,079 s each on 4 vCPUs (AMD EPYC).", "r²SCAN relaxation of the glass in our DFT code, 6 runs (107 atoms): 195 to 845 s each on 16 vCPUs (AMD EPYC).", "levels of the glass in our DFT code, once with HSE06 and twice with dielectric-dependent PBE0, 6 runs (107 atoms): 280 to 565 s each on 16 vCPUs (AMD EPYC, Intel Xeon).", "melt and quench of the film with PET-MAD, 16 runs (138 atoms): 1,981 to 4,602 s each on 4 vCPUs (AMD EPYC).", "relaxation of the sheet on the film with PET-MAD and D3, 16 runs (174 atoms): 492 to 724 s each on 4 vCPUs (AMD EPYC).", "r²SCAN+rVV10 relaxation of the stack in our DFT code, 16 runs (174 atoms): 58 to 160 s each on 16 vCPUs (AMD EPYC)."]}